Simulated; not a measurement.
{"formula": "RuIrB2", "space_group": "P-6m2", "property": "electric field gradients and quadrupole couplings", "method": {"name": "r²SCAN", "program": "dft", "known_error": "These runs use's own PAW data, which differ from the ground state's."}, "notes": ["The gradients are for atoms at rest. Vzz is the tensor's principal value of largest size. A coupling is the size of eQVzz/h, for the isotope's tabulated quadrupole moment Q (Stone, IAEA, INDC(NDS)-0833, 2021).", "Spin–orbit coupling is left out, which can move the gradients at and beside Ir. In our tests it moved some heavy elements' by next to nothing, and Bi's in Bi₂Se₃ by over half."], "caution": "Some of these results are doubtful; see the notes after them.", "values": {"sites": {"Ru": {"Vzz_1e21_V_per_m2": -1.12, "asymmetry": 0.0, "isotope": "101Ru", "quadrupole_coupling_size_MHz": 12.5, "highest_NQR_line_MHz": 3.75}, "Ir": {"Vzz_1e21_V_per_m2": -16.1, "asymmetry": 0.0, "Vzz_axis": "along c", "isotope": "191Ir", "quadrupole_coupling_size_MHz": 317, "highest_NQR_line_MHz": 159}, "B": {"Vzz_1e21_V_per_m2": 0.03}}}, "structure": {"cell": {"a": 2.934, "c": 5.555}, "sites": [["Ru", "1a", 0, 0, 0], ["Ir", "1b", 0, 0, 0.5], ["B", "2h", "1/3", "2/3", 0.2472]], "relaxed_in": "r²SCAN", "starting_structure": "a calculated one from the Alexandria database"}, "ground_state": {"method": "r²SCAN", "program": "dft", "energy_above_hull_meV_per_atom": 21, "magnetic_order": "none"}, "notes_on_the_results": {"notes": ["By Löwdin's projections in the DFT code, Ir's d orbitals hold 7.73 electrons, and dxy + dx²−y² − (dxz + dyz)/2 − dz² is +0.28, with z along the axis of Vzz. These counts move charge from anions to cations, so they compare only between sites with like neighbours, and to about 0.03 electron. A positive imbalance makes Vzz more positive, but uneven p orbitals, which aren't counted, often outweigh it.", "The gradient at Ir is less sure than the known error says.", "At Ru and B, a coarser mesh of k-points may change the gradient by up to a quarter, or by 0.04 × 10²¹ V/m² where it is small.", "At B the asymmetry comes out as 0.00, and 11B's coupling and highest NQR line as 0.031 and 0.015 MHz. Only Vzz is given as a value, and it shows only that the gradient is near zero, since in a metal so small a one may be mostly the k-mesh's noise."]}, "run_times": {"this_property": ["r²SCAN single point with electric field gradients (4 atoms, 28,880 k-points): 1.7 min on 4 vCPUs (Intel Xeon).", "r²SCAN single point with electric field gradients on a coarser k-mesh as a check (4 atoms, 11,760 k-points): 56 s on 4 vCPUs (Intel Xeon).", "r²SCAN single point (4 atoms, 6,348 k-points): 19 s on 4 vCPUs (AMD EPYC).", "Together these used 12 vCPU-minutes."]}}